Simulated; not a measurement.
{"formula": "Ca3Hg2", "space_group": "P4/mbm", "property": "plasma frequency and Fermi velocity", "method": {"name": "r²SCAN", "program": "The DFT code and BoltzTraP2 26.3.1", "known_error": "In our tests on 28 metals, its plasma frequencies missed the measured ones by 13% in the median and were mostly too high, most of all in the magnets Fe and FeSn, at 1.7 and 2.6 times the measured."}, "notes": ["BoltzTraP2 interpolated the bands from 1200 irreducible k-points. The sums over the Fermi surface are at 300 K, without spin–orbit coupling. The plasma frequency is Drude's, unscreened. All electrons are taken to have one mean free path λ, which isn't calculated. Correlations that make electrons heavier are left out."], "values": {"plasma_frequency_eV": 4.01, "rms_fermi_velocity_1e5_m_per_s": 5.23, "resistivity_times_mean_free_path_1e-16_ohm_m2": 16.8, "lowest_plasma_frequency_eV": 3.8, "highest_plasma_frequency_eV": 4.41, "resistivity_times_mean_free_path_along_best_axis_1e-16_ohm_m2": 14.7, "resistivity_times_mean_free_path_along_worst_axis_1e-16_ohm_m2": 18.1}, "structure": {"cell": {"a": 8.444, "c": 4.23}, "sites": [["Ca", "2a", 0, 0, 0], ["Ca", "4h", 0.1577, 0.6577, 0.5], ["Hg", "4g", 0.3615, 0.8615, 0]], "relaxed_in": "r²SCAN", "starting_structure": "a calculated one from the Materials Project"}, "ground_state": {"method": "r²SCAN", "program": "dft", "energy_above_hull_meV_per_atom": 0, "magnetic_order": "none"}, "notes_on_the_results": {"notes": ["The plasma frequency is 3.80 eV in the ab plane and 4.41 along c, with a root mean square of 4.01. On their own k-mesh, these sums have 0.68 states per eV and atom at the Fermi level.", "The resistivity times λ is 18.1 × 10⁻¹⁶ Ω m² in the ab plane and 14.7 along c, with a harmonic mean of 16.8."]}, "run_times": {"this_property": ["r²SCAN single point with band energies (10 atoms, 160 k-points, bands at 40 k-points): 25 s on 4 vCPUs (AMD EPYC).", "r²SCAN single point with band energies, 8 runs (10 atoms, 160 k-points): from 14 s (bands at 90 k-points) to 42 s (bands at 1,200 k-points) on 16 vCPUs (AMD EPYC), summing to 3.1 min.", "BoltzTraP2, band interpolation and Boltzmann transport, 5 runs (10 atoms, 7 bands): from 4 s (40 irreducible k-points) to 13 s (1,200 irreducible k-points) on 4 vCPUs (AMD EPYC), summing to 32 s.", "Together these used 53 vCPU-minutes."]}}